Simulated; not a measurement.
{"formula": "BaCu4As2", "space_group": "Cmmm", "property": "plasma frequency and Fermi velocity", "method": {"name": "r²SCAN", "program": "The DFT code and BoltzTraP2 26.3.1", "known_error": "In our tests on 28 metals, its plasma frequencies missed the measured ones by 13% in the median and were mostly too high, most of all in the magnets Fe and FeSn, at 1.7 and 2.6 times the measured."}, "notes": ["BoltzTraP2 interpolated the bands from 678 irreducible k-points. The sums over the Fermi surface are at 300 K, without spin–orbit coupling. The plasma frequency is Drude's, unscreened. All electrons are taken to have one mean free path λ, which isn't calculated. Correlations that make electrons heavier are left out."], "caution": "The crystal's structure or ground state is in some doubt; see the notes after the results.", "structure": {"cell": {"a": 4.06, "b": 15.39, "c": 4.138}, "sites": [["Ba", "2a", 0, 0, 0], ["Cu", "4i", 0, 0.3017, 0], ["Cu", "4j", 0, 0.2039, 0.5], ["As", "4j", 0, 0.38, 0.5]], "relaxed_in": "r²SCAN", "starting_structure": "a calculated one from the Alexandria database"}, "values": {"plasma_frequency_eV": 4.27, "rms_fermi_velocity_1e5_m_per_s": 5.71, "resistivity_times_mean_free_path_1e-16_ohm_m2": 16.4, "lowest_plasma_frequency_eV": 2.75, "highest_plasma_frequency_eV": 5.05, "resistivity_times_mean_free_path_along_best_axis_1e-16_ohm_m2": 11.9, "resistivity_times_mean_free_path_along_worst_axis_1e-16_ohm_m2": 35.1}, "ground_state": {"method": "r²SCAN", "program": "dft", "energy_above_hull_meV_per_atom": 18, "magnetic_order": "none"}, "notes_on_the_results": {"notes": ["The plasma frequency is 5.05 eV along c, 4.66 along a and 2.75 along b, with a root mean square of 4.27. On their own k-mesh, these sums have 0.40 states per eV and atom at the Fermi level.", "The resistivity times λ is 11.9 × 10⁻¹⁶ Ω m² along c, 14.3 along a and 35.1 along b, with a harmonic mean of 16.4.", "The remaining notes are on the crystal's structure and ground state.", "Learned potentials relaxed some other structures of this formula and put them higher, and DFT didn't calculate them, so one may still be lower."]}, "run_times": {"this_property": ["r²SCAN single point with band energies (7 atoms, 384 k-points, bands at 112 k-points): 22 s on 4 vCPUs (AMD EPYC).", "r²SCAN single point with band energies, 4 runs (7 atoms, 384 k-points): from 7 s to 12 s (both of those: bands at 320 k-points) on 16 vCPUs (AMD EPYC), summing to 39 s.", "BoltzTraP2, band interpolation and Boltzmann transport, 3 runs (7 atoms, 5 bands): from 8 s (302 irreducible k-points) to 9 s (112 irreducible k-points) on 4 vCPUs (AMD EPYC), summing to 25 s.", "Together these used 14 vCPU-minutes."]}}